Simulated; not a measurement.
{"formula": "V4AuGeN2", "space_group": "P-6m2", "property": "Bader charges", "method": {"name": "r²SCAN, with Bader's analysis of the density", "program": "our DFT code", "known_error": "In our tests on over 100 crystals, our DFT code's and VASP's mean charges of an element differed by 0.01 e in the median, and by about 0.3 e at most, in perchlorates, where our DFT code's match a calculation with all the electrons."}, "notes": ["Sites are numbered by element in the order of the structure's list, and are given only where an element's atoms differ by 0.05 e or more.", "A Bader charge is not an oxidation state: in a salt it's usually smaller, and in an alloy it also counts how the atoms share the space.", "Our own script averages the atoms' charges, and gives any maximum of the density on a bond between two like atoms of a non-metal or metalloid to those atoms.", "Electrons between the atoms, as in an electride, count as an atom's unless the density has a maximum there.", "The values leave out spin–orbit coupling.", "The remaining notes are on the crystal's structure and ground state.", "r²SCAN can give a metal moments that are too large, or that the real one lacks, and can choose the wrong order."], "structure": {"cell": {"a": 2.981, "c": 12.611}, "sites": [["V", "2g", 0, 0, 0.3399], ["V", "2h", "1/3", "2/3", 0.1761], ["Au", "1a", 0, 0, 0], ["Ge", "1d", "1/3", "2/3", 0.5], ["N", "2i", "2/3", "1/3", 0.2567]], "relaxed_in": "r²SCAN", "starting_structure": "a calculated one from the Open Quantum Materials Database"}, "values": {"mean_charges_e": {"V": 1.32, "Au": -0.94, "Ge": -0.81, "N": -1.76}, "charges_of_unlike_sites_e": {"V1": 1.27, "V2": 1.37}, "mean_basin_volumes_Å3": {"V": 9.2, "Au": 21.4, "Ge": 18.8, "N": 10.0}}, "ground_state": {"method": "r²SCAN", "program": "our DFT code", "energy_above_hull_meV_per_atom": 77, "magnetic_order": "ferrimagnetic"}, "run_times": {"this_property": ["Our DFT code, r²SCAN single point with Bader charges (8 atoms, 1,156 k-points, spin-polarised): 95 s on 4 vCPUs (AMD EPYC)."]}}